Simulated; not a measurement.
{"formula": "NaSn2VCl8", "space_group": "P2/m", "property": "Bader charges", "method": {"name": "r²SCAN+U+rVV10 (U = 1 eV on V), with Bader's analysis of the density", "program": "our DFT code", "known_error": "In our tests on over 100 crystals, our DFT code's and VASP's mean charges of an element differed by 0.01 e in the median, and by about 0.3 e at most, in perchlorates, where our DFT code's match a calculation with all the electrons."}, "notes": ["A Bader charge is not an oxidation state: in a salt it's usually smaller, and in an alloy it also counts how the atoms share the space.", "Our own script averages the atoms' charges, and gives any maximum of the density on a bond between two like atoms of a non-metal or metalloid to those atoms.", "The values leave out spin–orbit coupling.", "The remaining notes are on the crystal's structure and ground state.", "In our tests on five chlorides and bromides, the gap in r²SCAN with a U was up to 1.5 eV too narrow.", "r²SCAN+U+rVV10 can choose the wrong magnetic order, or give one to a crystal that really has none."], "structure": {"cell": {"a": 6.17, "b": 7.706, "c": 6.62, "beta": 93.14}, "sites": [["Na", "1a", 0, 0, 0], ["Sn", "2l", 0.5, 0.2636, 0.5], ["V", "1b", 0, 0.5, 0], ["Cl", "2m", 0.273, 0, 0.645], ["Cl", "2n", 0.1858, 0.5, 0.7005], ["Cl", "4o", 0.2383, 0.2729, 0.1355]], "relaxed_in": "r²SCAN+U+rVV10 (U = 1 eV on V)", "starting_structure": "a calculated one from the Alexandria database"}, "values": {"mean_charges_e": {"Na": 0.88, "Sn": 1.35, "V": 1.78, "Cl": -0.67}, "mean_basin_volumes_Å3": {"Na": 9.3, "Sn": 22.0, "V": 9.4, "Cl": 31.2}}, "ground_state": {"method": "r²SCAN+U+rVV10", "program": "our DFT code", "energy_above_hull_meV_per_atom": 62, "magnetic_order": "antiferromagnetic"}, "run_times": {"this_property": ["Our DFT code, r²SCAN+U+rVV10 single point with Bader charges (24 atoms, 63 k-points, spin-polarised): 2.4 min on 16 vCPUs (Intel Xeon)."]}}